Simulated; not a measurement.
{"formula": "Cs3La2CeTe6", "space_group": "C2/m", "property": "refractive index and optical absorption", "method": {"name": "r²SCAN+rVV10 by independent particles, moved to HSE06's gap, without excitons, local fields, phonons or spin–orbit coupling", "program": "dft", "known_error": "We have no test on magnets, and in our tests on 54 other crystals with direct gaps over 1.2 eV, it missed the refractive index measured below the gap by 3% on average."}, "notes": ["Spin–orbit coupling, which is left out, splits a partly filled f shell, and may change the gap and this spectrum markedly.", "The onsets share the error of HSE06's gap. We have no test on such magnets, and in our tests on 44 magnetic insulators of 3d metals HSE06 missed the measured gap by 0.7 eV on average.", "Coordinates of k are in the reciprocal axes of the conventional cell.", "The remaining notes are on the crystal's structure and ground state.", "r²SCAN leaves the 4f electron of trivalent Ce at the Fermi level, which can make an insulator a metal. A partly filled 4f shell has several states in r²SCAN, and a calculation can end in one that is up to 0.1 eV per atom above the lowest.", "r²SCAN+rVV10 can choose the wrong magnetic order, or give one to a crystal that really has none."], "caution": "The crystal's structure or ground state is in some doubt; see the notes after the results.", "values": {"refractive_index_at_long_wavelengths": 2.23, "electronic_permittivity": 4.96, "refractive_index_at_589_nm": 2.35, "refractive_index_at_589_nm_by_polarisation": {"perpendicular to the ab plane": 2.27, "along b": 2.39, "along a": 2.39}, "birefringence_at_long_wavelengths": 0.089, "birefringence_at_589_nm": 0.119, "abbe_number": null, "onset_of_direct_absorption_at_1_per_μm_eV": 3.58, "onset_above_band_gap_eV": 1.39, "onset_of_direct_absorption_at_10_per_μm_eV": 3.9, "direct_absorption_at_589_nm_per_μm": 0, "efficiency_of_an_ideal_solar_cell_0.5_μm_thick_by_direct_absorption_percent": 2.1}, "structure": {"cell": {"a": 8.167, "b": 14.145, "c": 9.261, "beta": 107.1}, "sites": [["Cs", "2a", 0, 0, 0], ["Cs", "4g", 0, 0.3326, 0], ["La", "4h", 0, 0.1666, 0.5], ["Ce", "2d", 0, 0.5, 0.5], ["Te", "4i", 0.2351, 0, 0.6983], ["Te", "8j", 0.2315, 0.3345, 0.6979]], "relaxed_in": "r²SCAN+rVV10", "starting_structure": "a calculated one from the Alexandria database"}, "ground_state": {"method": "r²SCAN+rVV10", "program": "dft", "energy_above_hull_meV_per_atom": 0, "magnetic_order": "ferromagnetic", "kind_of_order_is_decided_in_this_method": false}, "notes_on_the_results": {"notes": ["Every transition is moved up by 1.50 eV, which makes the least direct gap 2.57 eV, as in HSE06. The band gap in HSE06 is 2.19 eV, and without a phonon or the flip of a spin nothing is absorbed between the two.", "The transition across r²SCAN+rVV10's least direct gap, at the zone-boundary point k = (0, 1, 0.5), is forbidden or nearly so: its Kane energy 2|p|²/m is under 0.01 eV. The first transition at that point whose mean Kane energy is 1 eV or more lies 1.85 eV higher.", "Direct absorption that is under 1 per μm, but can still matter in a thick piece, begins at the least direct gap of 2.57 eV.", "Some polarisation reaches 1 per μm at 3.56 eV, and at 3.67 eV all of them do, a spread of 0.10 eV. The first polarisation lies along a and the last perpendicular to the ab plane, 90° apart.", "Up to 10 eV, the mean ε₂, smoothed by 0.1 eV, has peaks of 7.3 at 4.5 eV and 8.1 at 6.7 eV.", "The mean index rises by 0.1082 from 656 to 486 nm, for an Abbe number of 12.5, which doesn't count, since the crystal absorbs at or near those wavelengths.", "Sunlight (AM1.5G) offers 10.8 mA/cm² above the band gap of 2.19 eV, of which a film 500 nm thick on a mirror, with no reflection at its front, absorbs 1.2 by direct transitions. With only the radiative loss of a perfect absorber with that gap, a film's efficiency would be 2.1%. That is as uncertain as the absorption near the edge.", "The shift exceeds the gap that it corrects, so the strength of the absorption near the edge is uncertain. Where that absorption is strong, the index is uncertain too, even at long wavelengths. In a magnet one shift for all transitions is crude, and those within an ion's own shell, which colour many such crystals, are missing. If p, d or f levels of Te form a band edge, spin–orbit coupling mixes them, which can brighten a weak or forbidden transition, though not one that parity forbids, and can shrink the spread between polarisations. r²SCAN+rVV10 misplaces the f levels of La and Ce, so the transitions from or to them are unreliable.", "The remaining notes are on the crystal's structure and ground state.", "The magnetic order is undecided, since the lowest states are too close to rank with confidence. The spins lie 8.2 Å or more apart and hardly couple, so they would be paramagnetic at all but the lowest temperatures.", "Beside the open 4f shell of trivalent Ce, the gap in r²SCAN+rVV10 usually opens at the 4f levels, and one of this size was typically a third of HSE06's in our tests."]}, "run_times": {"this_property": ["HSE06 single point with band energies (12 atoms, 18 k-points, bands at 7 k-points, spin-polarised): 7.7 min on 16 vCPUs (Intel Xeon).", "r²SCAN+rVV10 single point with independent-particle optics, 2 runs (12 atoms, 96 k-points, spin-polarised): 2.2 min (1 k-point for the optics, 59 empty bands) and 38 min (121 empty bands, k·p interpolation between the k-points) on 16 vCPUs (Intel Xeon).", "Together these used 13 vCPU-hours."]}}